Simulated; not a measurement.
{"material": "amorphous Zn₅₆Sn₄₄ oxide", "family": "amorphous oxide semiconductors", "design": {"base": "Sn", "second": "Zn", "second_percent": 56, "third": null, "third_percent": 0, "fourth": null, "fourth_percent": 0}, "nominal_atomic_percent": {"O": 59.02, "Sn": 18.03, "Zn": 22.95}, "method": "One cell of this glass, which learned potentials quenched from the melt and DFT then relaxed. One cell's values scatter about the glass's. Springs kept the hot anions from pairing. So fast a quench leaves more disorder than a real glass has, and the composition may really crystallise or unmix. VASP then calculated the cells in r²SCAN+rVV10 at one k-point, without spin. A cell counts as relaxed if no force is over 0.15 eV/Å. A learned potential proposes how the ions follow a strain or a field, and directions in which it slides are pinned. That can leave one cell's modulus a fifth too high. The moduli are Voigt's averages, an upper bound. Neighbours are counted within 1.32 times the cation's usual distance to its three nearest anions, and their means are over the cations. The mean bond length averages each kind of bond's median. The formation energy is from the elements' crystals and molecules, whose runs had their own cutoff and k-meshes, with no correction. The electrons' responses are plain r²SCAN's. ε∞ is from our DFT code, by perturbation theory on a 3×3×3 mesh, with the cells as VASP had relaxed them. The ions' part of κ is VASP's, with Born charges from a finite field at one k-point. The spectrum is VASP's, of independent electrons on a 3×3×3 mesh, with the empty bands raised by HSE06's shift. Tauc's line is fitted where α is 30,000 to 200,000 per cm, and no gap is given where it ends well below the cells' lowest transitions. The index is at 633 nm, from our DFT code's ε∞, with that spectrum's dispersion.", "check_against_measurements": {"summary": "Against measurements on dense films and bulk glasses of oxides and oxynitrides, this method's mean error, and its root-mean-square error in a change, were: density 1% low and 5% (45 cases); Young's modulus 18% low and 21% (29 cases); index 1% high and 3% (34 cases); dielectric constant κ 3% low and 37% (76 cases); Tauc gap 13% low and 23% (31 cases, and 1 with no value). Over amorphous materials of all sorts, they were 1% high and 2% for 50 bond lengths, and 1% high and 13% for 53 coordination numbers. No formation energy or thermal conductivity was compared. Those cases had ε∞ from VASP's finite field at one k-point, so the index and κ with our DFT code's ε∞ haven't been compared with measurements.", "properties": {"density": {"bar": "met", "least_change_taken_as_resolved": "12%"}, "Young's modulus": {"bar": "missed, with an error in a change of 21% (23% among films), against a bar of 11% and 64% for predicting no change", "least_change_taken_as_resolved": "26%"}, "refractive index": {"bar": "missed, with an error in a change of 4.1% among films, against a bar of 3.5% and 19% for predicting no change", "least_change_taken_as_resolved": "7%"}, "dielectric constant κ": {"bar": "missed, with an error in a change of 37% (45% among films), against a bar of 15% and 90% for predicting no change", "least_change_taken_as_resolved": "57%"}, "mean bond length": {"bar": "missed, with an error in a change of 2.7% among films, against a bar of 2% and 22% for predicting no change", "least_change_taken_as_resolved": "4%"}, "mean coordination number": {"bar": "missed, with an error in a change of 13% (15% among films), against a bar of 10% and 69% for predicting no change", "least_change_taken_as_resolved": "17%"}}}, "atoms_in_the_cell": {"O": 59, "Sn": 18, "Zn": 23}, "density_g_per_cm3": 6.113, "youngs_modulus_gpa": 111.664, "mean_coordination": 4.927, "mean_bond_length_angstrom": 2.032, "formation_energy_ev_per_atom": -1.649, "static_dielectric_constant": 14.202, "refractive_index": 2.147, "bulk_modulus_gpa": 105.054, "shear_modulus_gpa": 42.206, "electronic_dielectric_constant": 4.328, "hse06_gap_between_levels_at_gamma_ev": 2.183, "failures": [], "structure_from_the_learned_potential": {"cubic_cell_side_angstrom": 10.785, "positions_angstrom": {"O": [[6.217, 1.14, 7.189], [9.498, 9.472, 6.347], [6.795, 4.261, 0.524], [0.542, 5.411, 7.589], [6.527, 3.587, 8.453], [0.704, 1.013, 0.476], [1.035, 3.188, 6.4], [7.651, 7.361, 10.478], [3.472, 2.523, 7.122], [10.693, 7.059, 1.552], [4.313, 2.692, 1.186], [8.415, 5.79, 7.865], [0.455, 0.82, 5.714], [3.817, 3.821, 9.414], [9.647, 5.089, 10.699], [1.246, 3.531, 1.034], [9.883, 7.92, 8.94], [7.204, 6.838, 4.901], [3.846, 7.962, 9.286], [8.977, 0.833, 8.079], [1.558, 5.835, 10.154], [7.695, 9.552, 2.952], [4.416, 6.254, 0.597], [3.656, 0.991, 9.764], [5.949, 6.911, 7.814], [8.482, 5.499, 2.796], [7.193, 9.378, 8.268], [3.156, 5.598, 7.041], [1.518, 9.521, 3.722], [2.382, 1.49, 3.341], [6.495, 9.982, 5.318], [4.983, 1.01, 3.737], [3.395, 10.614, 1.422], [8.982, 9.625, 0.316], [4.754, 8.835, 3.275], [8.515, 0.798, 4.972], [3.06, 3.777, 4.457], [9.615, 3.214, 8.321], [3.174, 0.136, 5.422], [4.224, 7.193, 5.386], [4.371, 9.54, 7.346], [6.21, 1.5, 9.87], [1.082, 6.214, 4.479], [2.668, 7.241, 2.107], [10.01, 8.428, 3.875], [1.242, 2.748, 9.096], [8.723, 4.181, 5.365], [6.732, 7.303, 1.971], [5.627, 9.637, 0.08], [5.886, 4.339, 5.718], [1.075, 10.771, 8.297], [8.884, 2.208, 0.098], [5.251, 5.227, 3.255], [6.772, 0.787, 1.581], [1.832, 8.249, 7.11], [1.491, 8.854, 10.663], [10.736, 3.269, 3.451], [10.105, 0.628, 2.816], [7.382, 2.73, 3.375]], "Sn": [[7.24, 9.064, 1.046], [6.935, 0.541, 3.624], [7.824, 10.585, 6.769], [7.141, 4.864, 4.255], [7.841, 7.532, 8.477], [3.354, 10.403, 3.412], [2.236, 4.071, 7.908], [3.989, 7.473, 7.357], [4.93, 2.281, 8.436], [4.73, 6.969, 2.463], [0.954, 7.682, 3.142], [10.282, 10.298, 4.55], [7.976, 5.784, 0.903], [7.929, 2.314, 9.064], [2.744, 7.29, 10.757], [0.813, 1.932, 2.27], [4.959, 0.768, 0.6], [0.118, 1.671, 7.571]], "Zn": [[10.567, 6.099, 9.21], [10.509, 3.253, 10.309], [10.423, 8.396, 0.067], [2.407, 2.005, 5.402], [4.954, 0.239, 6.057], [9.169, 2.631, 4.343], [1.994, 10.671, 10.263], [4.208, 5.163, 5.213], [4.053, 2.813, 3.117], [1.343, 6.627, 6.298], [1.19, 4.296, 4.434], [2.456, 10.112, 7.016], [9.67, 4.651, 6.892], [0.558, 5.322, 1.065], [0.072, 9.087, 7.75], [2.648, 2.695, 10.639], [5.292, 9.426, 9.016], [5.825, 8.187, 4.96], [7.431, 2.688, 1.436], [4.908, 4.428, 0.187], [8.315, 7.62, 3.604], [9.618, 0.494, 0.823], [6.619, 5.128, 7.273]]}}, "structure_relaxed_by_dft": {"cubic_cell_side_angstrom": 10.759, "positions_angstrom": {"O": [[6.199, 1.151, 7.138], [9.464, 9.439, 6.346], [6.795, 4.248, 0.489], [0.552, 5.406, 7.572], [6.502, 3.589, 8.433], [0.693, 1.008, 0.469], [1.03, 3.188, 6.38], [7.617, 7.334, 10.446], [3.457, 2.516, 7.093], [10.641, 7.041, 1.556], [4.322, 2.691, 1.17], [8.393, 5.776, 7.851], [0.436, 0.827, 5.699], [3.814, 3.815, 9.377], [9.632, 5.077, 10.677], [1.261, 3.526, 1.039], [9.861, 7.9, 8.924], [7.179, 6.785, 4.899], [3.847, 7.938, 9.261], [8.95, 0.845, 8.074], [1.569, 5.808, 10.123], [7.693, 9.526, 2.953], [4.429, 6.254, 0.594], [3.658, 0.988, 9.721], [5.936, 6.918, 7.771], [8.462, 5.462, 2.799], [7.176, 9.374, 8.27], [3.156, 5.597, 7.024], [1.503, 9.499, 3.691], [2.382, 1.491, 3.32], [6.482, 9.95, 5.31], [4.967, 1.003, 3.717], [3.372, 10.594, 1.394], [8.946, 9.599, 0.307], [4.75, 8.824, 3.236], [8.49, 0.794, 4.971], [3.037, 3.778, 4.435], [9.594, 3.223, 8.31], [3.15, 0.122, 5.396], [4.203, 7.186, 5.341], [4.363, 9.536, 7.33], [6.211, 1.47, 9.828], [1.077, 6.19, 4.472], [2.653, 7.207, 2.108], [9.981, 8.387, 3.888], [1.246, 2.743, 9.072], [8.693, 4.145, 5.37], [6.725, 7.269, 1.983], [5.598, 9.603, 0.105], [5.849, 4.303, 5.71], [1.069, 10.756, 8.289], [8.868, 2.217, 0.118], [5.232, 5.178, 3.234], [6.76, 0.788, 1.578], [1.839, 8.244, 7.092], [1.494, 8.825, 10.636], [10.691, 3.264, 3.429], [10.072, 0.623, 2.815], [7.352, 2.721, 3.384]], "Sn": [[7.217, 9.031, 1.056], [6.918, 0.534, 3.618], [7.798, 10.57, 6.767], [7.116, 4.809, 4.249], [7.827, 7.527, 8.452], [3.339, 10.377, 3.389], [2.236, 4.072, 7.893], [3.977, 7.479, 7.321], [4.924, 2.267, 8.398], [4.714, 6.937, 2.474], [0.944, 7.654, 3.14], [10.243, 10.263, 4.544], [7.969, 5.767, 0.904], [7.915, 2.337, 9.064], [2.747, 7.267, 10.73], [0.806, 1.928, 2.262], [4.954, 0.768, 0.591], [0.111, 1.673, 7.557]], "Zn": [[10.537, 6.079, 9.188], [10.498, 3.252, 10.289], [10.398, 8.384, 0.067], [2.408, 2.001, 5.372], [4.932, 0.241, 6.016], [9.16, 2.598, 4.352], [2.008, 10.642, 10.263], [4.181, 5.148, 5.205], [4.054, 2.839, 3.097], [1.35, 6.62, 6.283], [1.155, 4.271, 4.457], [2.455, 10.118, 7.021], [9.659, 4.658, 6.866], [0.565, 5.311, 1.071], [0.077, 9.07, 7.747], [2.648, 2.695, 10.614], [5.28, 9.397, 9.007], [5.83, 8.16, 4.944], [7.4, 2.694, 1.448], [4.907, 4.432, 0.159], [8.306, 7.553, 3.6], [9.574, 0.494, 0.826], [6.602, 5.127, 7.244]]}}, "run_times": ["melt and quench on the learned potential PET-MAD-S 1.6, 6 runs (100 atoms): 2,194 to 3,974 s each on 16 vCPUs (AMD EPYC, Intel Xeon).", "r²SCAN response to a field in our DFT code, 4 runs (100 atoms): 28 to 35 s each on one H100."]}